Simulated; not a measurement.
{"material": "amorphous SiO₂/largely crystalline HfO₂ with an oxide layer of 75% Ac and 25% Eu", "family": "dipole layers between amorphous silica and largely crystalline hafnia", "design": {"dopant": "Eu", "codopant": "Ac", "share": 75}, "added_cations_1e14_per_cm2": {"Ac": 5.44, "Eu": 1.81}, "method": "Learned potentials made this structure. NEP89 quenched the two films, and PET-MAD relaxed them, and then, with every mass set to 25 u, melted the middle of the stack at 5000 K, held it at 3200 K for 4.5 ps, cooled it to 1400 K in 9 ps and then to 100 K, and relaxed it. r²SCAN in VASP at 420 eV (PAW, Γ point, dipole correction) then relaxed it for up to 12 steps, towards 0.12 eV/Å. Atoms tagged 0 stayed where the potentials put them, and those tagged 2 moved as one body. A threshold shift is the vacuum step of a blank, which is the same stack with a layer of HfO₂, less this stack's. The learned potential is poor for open 4f shells, so it melted Y in place of Eu, and only the DFT relaxation tells the two apart. There Eu is trivalent, with its 4f electrons held in the core, so their levels are left out of the gap. Our DFT code has no PAW file of Eu, Gd or Yb with 4f in the core, so VASP calculated these cells. The undoped ones are our DFT code's.", "check_against_measurements": "This method missed its check: for six elements, differences between mean shifts were 0.32 V off, where 0.25 was allowed and predicting no change gives 0.44. That supports a large change's direction, and not its size. The other quantities are unchecked. No measured shift was compared for Ac. No measured shift was compared for Eu.", "limits": "There is no silicon channel, gate metal or fixed charge, and the layer was put at the interface by hand. The potentials have no explicit long-range electrostatics. PET-MAD's energies favour large dipoles more than r²SCAN's do, so it probably exaggerates differences between layers. The slab's free faces can set its gap. The melt's height is fixed by an assumed volume for each oxide, which the added thickness mostly repeats.", "note": "This is one small glass. Its step scatters from glass to glass by 0.6 to 1.2 V, depending on the layer, so only the mean of many is a prediction. A state's shares are of its weight inside VASP's PAW spheres, and another division would give other shares.", "zero_of_the_shifts": "The blank only adds HfO₂ to HfO₂, which should shift nothing, yet its vacuum step lies 0.26 ± 0.05 V from that of the stack with no layer, for an unknown cause. So the zero of these shifts is unsure by about that much, and those from the blank were mostly more negative than the measured ones.", "threshold_shift_of_all_cells_V": {"mean": -0.591, "standard_error": 0.068, "cells": 127, "mean_from_the_stack_with_no_layer": -0.326}, "r2SCAN": {"vacuum_step_hafnia_less_silica_eV": -0.947, "slab_gap_eV": 4.194, "highest_filled_state_shares": {"O": 0.9, "Si": 0.0, "Hf": 0.08, "Ac": 0.02, "Eu": 0.0}, "lowest_empty_state_shares": {"O": 0.28, "Si": 0.02, "Hf": 0.46, "Ac": 0.21, "Eu": 0.04}, "threshold_shift_V": -0.419, "largest_force_left_eV_per_angstrom": 0.239, "dopants": {"Ac": {"effective_coordination_number": 5.45, "oxygen_bond_angstrom": 2.512, "share_of_its_oxygens_on_Si": 0.37, "share_of_its_oxygens_on_Hf": 0.77}, "Eu": {"effective_coordination_number": 5.13, "oxygen_bond_angstrom": 2.287, "share_of_its_oxygens_on_Si": 0.78, "share_of_its_oxygens_on_Hf": 0.33}}, "Si_O_Si_bridges": 40, "oxygens_on_one_Si": 16, "O_O_bonds": 0}, "structure_from_the_learned_potentials": {"cell_angstrom": [10.5, 10.5, 30.0], "elements": "O O O O O Si Si O Si Si Si Si O O O O O O Si O O O Si O Si Si O Si Si O O O O O O Si O O O O Si O O O O Si Si Si O O O Si Si Si O O O O O O O Si O O O Si O O Si Si O O Hf O O O Hf Hf O O O O Hf O O Hf O O Hf O Hf O O O Hf O O O O O Hf Hf O O O O O O O Hf O O O O O O O Hf Hf Hf Hf O O O O O Hf O O Hf Hf O O Hf Hf O O Hf Hf O Hf Hf O O O O O Ac Ac O O O Eu O Eu O Ac O Ac Ac Ac O O O", "tags": "00011101110100101100001110110011101000110001010010101100001001111000111112211211212111211122221112222112222221121112112221112222221211211211122111111111111111111111", "positions_angstrom": [[0.65, 7.372, 8.704], [7.923, 1.244, 8.933], [8.606, 9.774, 5.92], [7.274, 4.229, 13.037], [2.89, 0.814, 10.979], [7.528, 7.099, 10.058], [7.054, 9.508, 6.362], [8.964, 7.895, 10.275], [8.413, 2.758, 9.257], [5.909, 8.172, 12.181], [3.577, 5.791, 7.294], [5.128, 5.84, 17.195], [9.646, 9.429, 8.227], [1.666, 3.479, 5.368], [7.574, 5.933, 11.146], [0.365, 2.667, 7.466], [2.236, 1.926, 14.451], [3.913, 4.98, 11.136], [6.63, 6.561, 7.098], [2.725, 1.775, 6.989], [2.504, 6.864, 6.695], [7.392, 6.573, 8.542], [7.976, 4.455, 11.619], [4.392, 1.305, 16.09], [6.627, 3.373, 14.278], [6.426, 0.661, 8.67], [5.382, 0.758, 9.927], [0.224, 3.511, 11.063], [10.016, 9.482, 6.659], [9.395, 3.806, 5.595], [9.896, 2.652, 9.947], [6.277, 7.986, 10.608], [2.736, 8.848, 10.432], [0.58, 0.2, 6.476], [5.079, 3.88, 14.462], [1.262, 1.297, 7.479], [8.175, 3.65, 7.908], [7.003, 2.709, 5.668], [7.52, 3.418, 10.459], [5.61, 6.876, 13.209], [0.353, 3.848, 6.319], [1.536, 0.612, 8.908], [5.041, 6.431, 7.386], [4.698, 2.248, 11.995], [3.737, 4.37, 6.549], [2.881, 8.536, 12.065], [5.783, 1.675, 5.978], [3.136, 2.977, 5.984], [3.642, 2.935, 9.575], [4.432, 2.27, 5.251], [0.574, 3.697, 20.142], [7.929, 3.869, 6.321], [3.01, 4.414, 9.964], [1.91, 10.246, 10.225], [6.676, 9.743, 7.935], [6.801, 7.912, 6.193], [5.627, 1.62, 7.612], [6.175, 0.134, 5.536], [7.139, 8.826, 12.993], [0.434, 5.36, 6.936], [0.163, 8.031, 6.242], [10.206, 8.511, 9.405], [0.379, 9.53, 10.532], [6.841, 1.78, 14.119], [1.953, 9.556, 12.91], [0.928, 6.899, 7.149], [2.892, 5.455, 8.726], [7.207, 5.324, 6.211], [4.211, 1.763, 10.56], [1.156, 2.988, 13.863], [1.424, 4.287, 10.356], [1.982, 4.392, 14.23], [5.656, 0.047, 16.954], [1.597, 0.155, 22.736], [10.341, 8.26, 24.747], [10.313, 7.332, 17.052], [0.118, 2.47, 18.388], [3.344, 1.571, 23.22], [4.981, 1.356, 18.807], [1.433, 6.289, 18.911], [6.845, 0.201, 24.691], [8.373, 6.533, 18.999], [10.342, 6.82, 23.223], [8.663, 7.221, 14.578], [8.833, 1.871, 19.336], [10.176, 7.537, 18.966], [5.092, 7.934, 22.933], [3.533, 9.451, 20.44], [3.282, 2.443, 19.202], [6.774, 9.385, 20.889], [5.093, 9.408, 24.321], [8.604, 5.406, 22.737], [3.343, 0.202, 24.693], [8.59, 7.932, 22.935], [6.99, 7.935, 19.513], [5.594, 9.242, 18.557], [6.454, 6.275, 16.32], [6.839, 8.26, 24.749], [5.093, 2.686, 22.929], [6.845, 5.45, 24.692], [5.093, 4.157, 24.32], [1.652, 5.31, 20.605], [2.601, 7.061, 12.557], [10.346, 5.451, 24.696], [3.343, 5.452, 24.694], [3.344, 8.262, 24.747], [8.604, 0.154, 22.737], [1.596, 5.404, 22.737], [10.345, 0.2, 24.694], [1.709, 10.454, 20.655], [3.444, 4.157, 20.188], [8.594, 2.683, 22.934], [5.35, 6.459, 18.773], [5.77, 9.174, 15.528], [1.699, 1.162, 19.069], [1.593, 7.933, 22.936], [2.103, 3.192, 17.683], [5.186, 0.1, 20.564], [3.342, 6.822, 23.222], [6.841, 6.821, 23.223], [1.594, 9.407, 24.322], [1.044, 8.954, 19.546], [10.001, 1.554, 16.781], [8.743, 9.107, 19.358], [5.098, 0.158, 22.736], [10.345, 3.01, 24.744], [8.594, 9.406, 24.322], [6.842, 3.012, 24.746], [1.596, 2.683, 22.933], [1.596, 4.156, 24.322], [8.505, 0.28, 20.586], [3.346, 3.011, 24.746], [6.832, 1.389, 21.096], [6.744, 7.595, 14.783], [6.842, 1.573, 23.221], [7.356, 0.925, 16.74], [9.411, 4.08, 17.911], [8.597, 4.156, 24.321], [5.094, 5.364, 20.632], [3.388, 1.43, 21.045], [8.798, 1.586, 15.216], [10.345, 1.57, 23.22], [5.094, 5.407, 22.735], [3.356, 6.589, 21.006], [4.498, 9.001, 12.306], [10.182, 3.074, 14.558], [0.901, 2.671, 12.274], [8.755, 4.567, 20.507], [3.118, 7.905, 18.613], [6.661, 6.667, 21.083], [7.652, 3.654, 15.561], [9.605, 4.492, 11.749], [3.355, 3.325, 15.915], [6.407, 4.045, 20.057], [3.799, 5.382, 13.124], [10.412, 6.464, 21.011], [9.685, 5.388, 15.925], [4.948, 4.221, 17.376], [7.053, 3.022, 17.953], [9.912, 8.781, 13.077], [4.199, 0.711, 13.64], [9.41, 0.09, 14.17], [10.377, 0.846, 21.145], [3.793, 6.498, 16.626]]}, "structure_after_r2SCAN": {"cell_angstrom": [10.5, 10.5, 30.0], "elements": "O O O O O Si Si O Si Si Si Si O O O O O O Si O O O Si O Si Si O Si Si O O O O O O Si O O O O Si O O O O Si Si Si O O O Si Si Si O O O O O O O Si O O O Si O O Si Si O O Hf O O O Hf Hf O O O O Hf O O Hf O O Hf O Hf O O O Hf O O O O O Hf Hf O O O O O O O Hf O O O O O O O Hf Hf Hf Hf O O O O O Hf O O Hf Hf O O Hf Hf O O Hf Hf O Hf Hf O O O O O Ac Ac O O O Eu O Eu O Ac O Ac Ac Ac O O O", "tags": "00011101110100101100001110110011101000110001010010101100001001111000111112211211212111211122221112222112222221121112112221112222221211211211122111111111111111111111", "positions_angstrom": [[0.65, 7.372, 8.704], [7.923, 1.244, 8.933], [8.606, 9.774, 5.92], [7.398, 4.177, 13.059], [2.922, 0.786, 10.961], [7.555, 7.064, 10.068], [7.054, 9.508, 6.362], [8.977, 7.883, 10.262], [8.453, 2.749, 9.259], [5.94, 8.133, 12.197], [3.577, 5.791, 7.294], [5.416, 5.704, 17.186], [9.646, 9.429, 8.227], [1.666, 3.479, 5.368], [7.638, 5.884, 11.134], [0.365, 2.667, 7.466], [2.383, 1.831, 14.418], [4.15, 4.986, 10.957], [6.63, 6.561, 7.098], [2.725, 1.775, 6.989], [2.504, 6.864, 6.695], [7.392, 6.573, 8.542], [8.062, 4.42, 11.63], [4.554, 1.211, 16.132], [6.784, 3.262, 14.285], [6.426, 0.661, 8.67], [5.405, 0.763, 9.934], [0.301, 3.458, 11.078], [10.016, 9.482, 6.659], [9.395, 3.806, 5.595], [9.958, 2.658, 9.913], [6.31, 7.942, 10.624], [2.781, 8.824, 10.343], [0.58, 0.2, 6.476], [5.248, 3.77, 14.473], [1.262, 1.297, 7.479], [8.175, 3.65, 7.908], [7.003, 2.709, 5.668], [7.581, 3.379, 10.482], [5.699, 6.829, 13.216], [0.353, 3.848, 6.319], [1.536, 0.612, 8.908], [5.041, 6.431, 7.386], [4.663, 2.305, 11.988], [3.737, 4.37, 6.549], [2.936, 8.452, 11.974], [5.783, 1.675, 5.978], [3.136, 2.977, 5.984], [3.658, 2.896, 9.524], [4.432, 2.27, 5.251], [0.835, 3.614, 20.174], [7.929, 3.869, 6.321], [3.096, 4.395, 9.937], [1.946, 10.225, 10.212], [6.676, 9.743, 7.935], [6.801, 7.912, 6.193], [5.627, 1.62, 7.612], [6.175, 0.134, 5.536], [7.127, 8.85, 13.017], [0.434, 5.36, 6.936], [0.163, 8.031, 6.242], [10.212, 8.511, 9.408], [0.415, 9.517, 10.512], [6.973, 1.679, 14.062], [1.977, 9.443, 12.808], [0.928, 6.899, 7.149], [2.892, 5.455, 8.726], [7.207, 5.324, 6.211], [4.214, 1.759, 10.559], [1.284, 2.895, 13.862], [1.55, 4.243, 10.456], [2.153, 4.291, 14.147], [5.833, -0.031, 16.983], [1.899, 0.027, 22.734], [10.643, 8.132, 24.744], [10.678, 7.308, 17.098], [0.384, 2.392, 18.392], [3.646, 1.444, 23.218], [5.226, 1.228, 18.819], [1.723, 6.2, 18.952], [7.148, 0.074, 24.689], [8.666, 6.464, 18.907], [10.644, 6.692, 23.221], [8.755, 7.318, 14.622], [9.15, 1.713, 19.371], [10.486, 7.46, 18.999], [5.395, 7.807, 22.931], [3.818, 9.361, 20.418], [3.545, 2.337, 19.25], [7.049, 9.255, 20.908], [5.396, 9.28, 24.319], [8.907, 5.278, 22.735], [3.646, 0.074, 24.691], [8.892, 7.804, 22.933], [7.284, 7.832, 19.513], [5.91, 9.149, 18.576], [6.715, 6.186, 16.282], [7.142, 8.133, 24.747], [5.395, 2.558, 22.927], [7.147, 5.323, 24.69], [5.396, 4.029, 24.318], [1.946, 5.202, 20.614], [2.738, 6.95, 12.416], [10.648, 5.323, 24.694], [3.646, 5.325, 24.692], [3.646, 8.134, 24.745], [8.907, 0.027, 22.735], [1.898, 5.277, 22.735], [10.648, 0.072, 24.692], [2.001, 10.344, 20.665], [3.721, 4.058, 20.211], [8.896, 2.555, 22.932], [5.622, 6.357, 18.757], [5.811, 9.092, 15.566], [1.956, 1.086, 19.126], [1.895, 7.805, 22.934], [2.348, 3.114, 17.783], [5.479, -0.035, 20.569], [3.644, 6.694, 23.22], [7.143, 6.694, 23.221], [1.896, 9.28, 24.32], [1.33, 8.872, 19.558], [10.224, 1.457, 16.818], [9.038, 8.984, 19.424], [5.4, 0.031, 22.734], [10.648, 2.883, 24.742], [8.896, 9.278, 24.32], [7.144, 2.884, 24.744], [1.899, 2.555, 22.931], [1.898, 4.029, 24.32], [8.805, 0.157, 20.609], [3.648, 2.883, 24.744], [7.118, 1.25, 21.096], [6.835, 7.586, 14.777], [7.145, 1.445, 23.219], [7.54, 0.783, 16.71], [9.649, 3.963, 17.953], [8.899, 4.029, 24.319], [5.367, 5.278, 20.628], [3.684, 1.32, 21.067], [9.003, 1.574, 15.283], [10.647, 1.442, 23.218], [5.397, 5.28, 22.733], [3.649, 6.47, 21.044], [4.527, 8.953, 12.263], [10.349, 3.061, 14.628], [0.904, 2.561, 12.287], [9.017, 4.517, 20.488], [3.39, 7.804, 18.548], [6.977, 6.543, 21.07], [7.805, 3.501, 15.579], [9.689, 4.462, 11.733], [3.511, 3.303, 15.925], [6.638, 3.926, 20.101], [3.965, 5.222, 13.018], [10.708, 6.374, 21.037], [9.648, 5.452, 16.038], [5.258, 4.093, 17.393], [7.306, 2.83, 18.044], [10.017, 8.836, 13.049], [4.455, 0.666, 13.677], [9.574, 0.166, 14.152], [10.673, 0.7, 21.184], [4.049, 6.291, 16.597]]}, "run_times": ["melt and quench of 2 cells with the learned potential PET-MAD, 64 runs (164 atoms): 3,180 to 7,196 s each on 4 vCPUs (AMD EPYC).", "r²SCAN relaxation in VASP, 128 runs (164 atoms): 1,221 to 12,076 s each on 16 vCPUs (AMD EPYC, Intel Xeon).", "HSE06 single point in VASP, 4 runs (164 atoms): 1,514 to 2,201 s each on 16 vCPUs (AMD EPYC)."]}